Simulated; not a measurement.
{"formula": "Rb3Tl3CoBr8", "space_group": "R-3m", "property": "band gap", "method": {"name": "HSE06, without phonons or spin–orbit coupling, but for the values that name the coupling", "program": "dft", "known_error": "In our tests on 44 magnetic insulators of 3d metals, HSE06 missed the measured gap, mostly an edge of absorption, by 0.7 eV on average, and was usually too wide."}, "notes": ["Excitations within a partly filled d shell can absorb light far below this gap.", "That is with the moments along c, and is only an estimate, since a magnet's band edges may be other states in the two methods.", "Coordinates of k are in the reciprocal axes of the conventional cell.", "The remaining notes are on the crystal's structure and ground state.", "r²SCAN+U+rVV10 can choose the wrong magnetic order, or give one to a crystal that really has none."], "caution": "The crystal's structure or ground state is in some doubt; see the notes after the results.", "values": {"band_gap_eV": 3.49, "gap_type": "direct", "valence_top_at": "zone-boundary point k = (0, 0, 1.5)", "conduction_bottom_at": "zone-boundary point k = (0, 0, 1.5)", "least_direct_gap_eV": 3.49, "band_gap_with_spin_orbit_eV": 3.42, "sizes_of_the_largest_moments_within_atomic_spheres_μB": {"Co": 2.72}}, "structure": {"cell": {"a": 9.463, "c": 22.345}, "sites": [["Rb", "9d", 0.5, 0, 0.5], ["Tl", "9e", 0.5, 0, 0], ["Co", "3b", 0, 0, 0.5], ["Br", "6c", 0, 0, 0.2522], ["Br", "18h", 0.1329, 0.8671, 0.5684]], "relaxed_in": "r²SCAN+U+rVV10 (U = 2.3 eV on Co)", "starting_structure": "a calculated one from the Alexandria database"}, "ground_state": {"method": "r²SCAN+U+rVV10", "program": "dft", "energy_above_hull_meV_per_atom": 73, "band_gap_eV": 2.66, "band_gap_with_spin_orbit_eV": 2.59, "magnetic_order": "ferromagnetic", "kind_of_order_is_decided_in_this_method": false}, "notes_on_the_results": {"notes": ["Both edges belong to the minority spin.", "The gap with spin–orbit coupling is HSE06's, less the 0.07 eV that the coupling takes from the gap in r²SCAN+U+rVV10 on this structure.", "The remaining notes are on the crystal's structure and ground state.", "The magnetic order is undecided, since the lowest states are too close to rank with confidence. The spins lie 9.2 Å or more apart and hardly couple, so they would be paramagnetic at all but the lowest temperatures."]}, "run_times": {"this_property": ["HSE06 single point with band energies (15 atoms, 16 k-points, bands at 3 k-points, spin-polarised): 6.4 min on 16 vCPUs (Intel Xeon)."]}}